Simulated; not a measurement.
{"formula": "RbPb2Br5", "space_group": "I4/mcm", "property": "lattice thermal conductivity", "of": {"temperature_K": 300}, "method": {"name": "the phonons' Boltzmann equation with three-phonon, four-phonon and isotope scattering, and wave-like tunnelling between branches, on forces from r²SCAN+rVV10", "program": "The DFT code, phono3py 4.13 and FourPhonon 1.3, with our own scripts for the force constants", "known_error": "In our tests near 300 K, some in PBEsol, crystals that were too anharmonic for this method or had imaginary modes came out at 0.3 to 4 times the measured value."}, "notes": ["An element's sites are numbered in the order in which the structure lists them.", "Wavevectors q are in the reciprocal axes of the conventional cell.", "The vibrations are calculated without spin–orbit coupling, which can shift them with such heavy atoms.", "The remaining notes are on the crystal's structure and ground state.", "Without spin–orbit coupling, the gap in r²SCAN+rVV10 of a halide of Tl or Pb is typically about 10% too narrow.", "With spin–orbit coupling a gap in r²SCAN+rVV10 is usually too narrow, so it needn't be nearer the real one than the gap without."], "caution": "Some of these results are doubtful; see the notes after them.", "structure": {"cell": {"a": 8.394, "c": 14.41}, "sites": [["Rb", "4a", 0, 0, 0.25], ["Pb", "8h", 0.1633, 0.6633, 0], ["Br", "4c", 0, 0, 0], ["Br", "16l", 0.1549, 0.6549, 0.3629]], "relaxed_in": "r²SCAN+rVV10", "starting_structure": "a measured one from the Crystallography Open Database"}, "values": {"conductivity_W_per_m_K": null}, "ground_state": {"method": "r²SCAN+rVV10", "program": "dft", "energy_above_hull_meV_per_atom": 0, "magnetic_order": "none"}, "notes_on_the_results": {"notes": ["The conductivity isn't settled, since at 300 K the calculated widths of its phonons are on average 9.6% of their frequencies, and we trust this perturbation theory only up to 8%. The fitted force constants give no imaginary phonon.", "The solution itself came to 0.42 W/(m K), as a mean over directions. That and the figures below may be far off, and count as no values. In our tests, crystals that were too anharmonic mostly came out at 0.4 to 0.9 times their measured conductivities, but CuI at 4 times. The force constants were fitted to the forces in 68 randomly displaced supercells, with Born charges found by perturbation theory with r²SCAN.", "By direction, the solution came to 0.48 W/(m K) in the plane of a and b, and 0.30 along c.", "The heat capacity is 1.29 MJ/(m³ K). In displacements as large as classical thermal motion's, the cubic forces are 26% of the harmonic ones. The strongest bonds set that figure, which says little of a loosely held atom. Over all the modes, most of which carry little heat, the phonons' widths are on average 9.6% of their frequencies. Four-phonon collisions make 18% of the scattering of those that carry the heat.", "Half of the heat is carried by phonons below 24 cm⁻¹, and nine tenths below 76, in a spectrum that reaches 155. Half is carried by free paths of over 5.0 nm, in modes that hold 1.2% of the heat capacity. Half is carried by phonons that are faster than 1.2 km/s, and half by those that live longer than 4.2 ps. These medians follow whichever modes still carry the heat, so more scattering can raise them.", "By frequency, in steps of 20 cm⁻¹ from zero, the shares of the heat are 42, 28, 15, 7, 3 and 2%, with 4% above 120. By branch, counted from the lowest at each wavevector, the first 6 carry 19, 21, 22, 2, 2 and 3%, and the other 42 together 32%.", "These are the 8 modes with the largest shares of the heat on this mesh of 490 wavevectors, each with its number of equivalent wavevectors, its frequency, speed and lifetime, and their joint share: branch 3 at q = (0, 0, 1/5), ×2, 9 cm⁻¹, 2.0 km/s, 62 ps, 4.5%; branch 3 at q = (1/7, 0, 0), ×4, 15 cm⁻¹, 2.6 km/s, 12 ps, 4.0%; branch 3 at q = (1/7, 0, 1/5), ×8, 18 cm⁻¹, 2.4 km/s, 8.1 ps, 3.6%; branch 2 at q = (1/7, 0, 0), ×4, 10 cm⁻¹, 1.8 km/s, 22 ps, 3.4%; branch 1 at q = (1/7, 0, 1/5), ×8, 9 cm⁻¹, 1.2 km/s, 28 ps, 3.4%; branch 2 at q = (1/7, 0, 1/5), ×8, 12 cm⁻¹, 1.6 km/s, 14 ps, 2.8%; branch 3 at q = (1/7, 1/7, 1/5), ×8, 25 cm⁻¹, 2.6 km/s, 5.0 ps, 2.4%; branch 1 at q = (1/7, 0, 0), ×4, 8 cm⁻¹, 1.4 km/s, 22 ps, 2.2%. The modes nearest Γ also stand for the longer waves that the mesh misses, so their shares, and those of the lowest frequencies, depend on the mesh. The four-phonon rates are sampled at random, so the lifetime and share of a mode that is scattered mostly that way can be far off.", "It would be 15% higher without four-phonon scattering, the same with one isotope of each element, and the same by relaxation times. Tunnelling between modes gives 38% of it, or 0.16 W/(m K), which is left out of the shares of the heat above. Our own correction for the longest sound waves, which phono3py's mesh samples poorly, gives 8% of the conductivity. In grains of 100 nm, whose walls scatter every phonon, it is 0.39 W/(m K), or 93% as much. That includes 0.16 W/(m K) of tunnelling, which was calculated again with the walls' scattering added to the modes' widths. Of the heat in those grains, tunnelling aside, half is carried below 26 cm⁻¹ and nine tenths below 82, and the lowest three branches carry 56%. With tunnelling, the conductivity within such a grain is 0.45 W/(m K) along a, 0.45 along b and 0.27 along c. Tunnelling isn't calculated again for the mean values without four-phonon scattering and with one isotope of each element, but is held at 0.16 W/(m K).", "By the fitted force constants, the lowest optical mode at Γ is 31 cm⁻¹, moving the atoms mostly along c, with 78% of its kinetic energy on Pb and 12% on Br (12% on Br2); and the lowest mode of the waves that double the cell, at the zone-boundary point q = (0, 0, 1), is 20 cm⁻¹, moving the atoms mostly perpendicular to c, with 78% of its kinetic energy on Pb and 22% on Br (18% on Br2). Under 40 cm⁻¹ the fit can be off by tens of cm⁻¹, and can hide a weak instability. A mode can be low because its atoms are heavy, so these shares needn't show which atom is held most loosely.", "At 300 K its phonons are strongly damped. Heat then also shifts their frequencies, which is left out, and can change the value by a third or more.", "A separate calculation of its harmonic spectrum, by frozen waves, found no imaginary mode at its own wavevectors."]}, "run_times": {"this_property": ["Drawing of randomly displaced supercells: 1 s on 4 vCPUs (AMD EPYC).", "r²SCAN+rVV10 single point, 68 runs: from 8 s to 24 s (both of those: 48 atoms, 4 k-points) on 16 vCPUs, summing to 13 min.", "r²SCAN+rVV10 single point, 4 runs: from 13 s (48 atoms, 2 k-points) to 19 s (64 atoms, 1 k-point) on 4 vCPUs (AMD EPYC), summing to 66 s.", "r²SCAN DFPT permittivity and Born charges with their ground state (16 atoms, 16 k-points, further k-points of its own for the field's response): 14 s on 16 vCPUs (Intel Xeon).", "phono3py and FourPhonon, phonon Boltzmann transport with three-phonon scattering and randomly sampled four-phonon processes, after a fit of force constants to given forces (16 atoms, 490 three-phonon q-points): 3.1 min on 16 vCPUs (Intel Xeon).", "Together these used 4.4 vCPU-hours."]}}